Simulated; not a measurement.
{"formula": "RhPb", "space_group": "P6/mmm", "property": "relaxed structure and ground state", "method": {"name": "BEEF-vdW", "program": "VASP 6.6.1", "in_general": "The crystal is relaxed with density functional theory in VASP, a plane-wave PAW code, using BEEF-vdW, a nonlocal van der Waals functional that was trained on molecules, solids and surfaces, with spin. DFT starts from a learned potential's guess (PET-MAD or PET-OMat) where that lies near the starting structure, and from the starting structure too where the guess goes far. A few collinear magnetic orders are tried wherever a moment survives, and the relaxation keeps the starting symmetry unless such an order lowers it. All this is at 0 K, for perfectly ordered crystals, without zero-point energy, spin–orbit coupling or a Hubbard U. VASP gives the energies, forces and stresses, and our own optimiser moves the atoms and the cell, with the stress corrected for the finite cutoff."}, "values": {"volume_Å3_per_atom": 22.17, "density_g_per_cm3": 11.61, "formation_energy_eV_per_atom": -0.045, "band_gap_eV": 0.0, "magnetic_order": "none"}, "structure": {"cell": {"a": 5.805, "c": 4.557}, "sites": [["Rh", "3f", 0.5, 0, 0], ["Pb", "1a", 0, 0, 0], ["Pb", "2d", "1/3", "2/3", 0.5]], "relaxed_in": "BEEF-vdW", "starting_structure": "a measured one from the Crystallography Open Database", "before_relaxation": {"space_group": "P6/mmm", "cell": {"a": 5.678, "c": 4.428}, "sites": [["Rh", "3f", 0.5, 0, 0], ["Pb", "1a", 0, 0, 0], ["Pb", "2d", "1/3", "2/3", 0.5]]}}, "measured": ["Measured at an unlisted temperature: a = 5.678 Å and c = 4.428 Å (Zeitschrift für Metallkunde 63, 751, 1972; COD 1537877). The relaxed volume is 7.6% larger."], "notes_on_the_results": {"notes": ["Relaxed RhPb: space group P6/mmm, 6 atoms in the primitive cell, 22.17 Å³ per atom, 11.61 g/cm³", "Neighbours: Rh has 6 Pb (4 at 2.83 and 2 at 2.90 Å) and 4 Rh at 2.90 Å. Pb1 has 6 Rh at 2.90 Å. Pb2 has 6 Rh at 2.83 Å and 3 Pb at 3.35 Å.", "Formation energy: −0.045 eV per atom, from fcc Rh (space group Fm-3m) and fcc Pb (space group Fm-3m).", "Magnetism: no moments. No lower state came from starting with parallel spins.", "Band gap (BEEF-vdW): none, so it is a metal. The density of states at the Fermi level, averaged over about 0.1 eV, is 0.38 per eV per atom."]}, "run_times": {"this_calculation": ["VASP, BEEF-vdW single point, 4 runs (6 atoms): from 51 s (252 k-points, light settings) to 81 s (252 k-points, spin-polarised, light settings) on 16 vCPUs (AMD EPYC), summing to 4.2 min.", "The learned potential PET-OMat, finite-difference Hessian to precondition DFT's relaxation, 2 runs (6 atoms): 7 to 11 s each on 4 vCPUs (AMD EPYC).", "VASP, BEEF-vdW relaxation, 2 runs (6 atoms): 2.1 min (175 k-points, 3 steps) and 3.7 min (441 k-points, 4 steps) on 16 vCPUs (AMD EPYC).", "VASP, BEEF-vdW single point with band energies (6 atoms, 441 k-points, bands at 96 k-points): 1.7 min on 16 vCPUs (AMD EPYC).", "Together these used 3.2 vCPU-hours."]}}